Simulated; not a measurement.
{"formula": "PdCu2", "space_group": "C2/m", "property": "electric field gradients and quadrupole couplings", "method": {"name": "r²SCAN", "program": "our DFT code", "known_error": "In our tests on 74 crystals, 83 quadrupole couplings of various elements lay typically 10% from the measured ones, and within 25% four times in five, though small ones can be far off."}, "notes": ["The gradients are for atoms at rest. Vzz is the tensor's principal value of largest size. A coupling is the size of eQVzz/h, for the isotope's tabulated quadrupole moment Q (Stone, IAEA, INDC(NDS)-0833, 2021). A site's number counts its element's sites in the structure's order.", "The gradient at Pd is what is left of large parts that cancel. In our repeats of gradients over 0.3 × 10²¹ V/m² that passed our other checks, our DFT code's and VASP's sizes differed by over a quarter at 3 of 36 sites of Pd and 12 of 55 of Pt."], "caution": "Some of these results are doubtful; see the notes after them.", "structure": {"cell": {"a": 8.019, "b": 3.786, "c": 5.195, "beta": 104.9}, "sites": [["Pd", "4i", 0.3396, 0, 0.1765], ["Cu", "2a", 0, 0, 0], ["Cu", "2c", 0, 0, 0.5], ["Cu", "4i", 0.3302, 0, 0.6637]], "relaxed_in": "r²SCAN", "starting_structure": "a calculated one from the Alexandria database"}, "values": {"sites": {"Pd": {"Vzz_1e21_V_per_m2": 2.12, "asymmetry": 0.22, "isotope": "105Pd", "quadrupole_coupling_size_MHz": 33.9, "highest_NQR_line_MHz": 10.1}, "Cu1": {"Vzz_1e21_V_per_m2": 1.61, "asymmetry": 0.4, "Vzz_axis": "at 81° to its shortest bond (to Pd)", "isotope": "63Cu", "quadrupole_coupling_size_MHz": 8.54, "highest_NQR_line_MHz": 4.38}, "Cu2": {"Vzz_1e21_V_per_m2": 2.79, "asymmetry": 0.24, "Vzz_axis": "at 49° to its shortest bond (to Cu)", "isotope": "63Cu", "quadrupole_coupling_size_MHz": 14.8, "highest_NQR_line_MHz": 7.49}, "Cu3": {"Vzz_1e21_V_per_m2": -1.07, "asymmetry": 0.71, "Vzz_axis": "at 32° to its shortest bond (to Pd)", "isotope": "63Cu", "quadrupole_coupling_size_MHz": 5.69, "highest_NQR_line_MHz": 3.07}}}, "ground_state": {"method": "r²SCAN", "program": "our DFT code", "energy_above_hull_meV_per_atom": 6, "magnetic_order": "none"}, "notes_on_the_results": {"notes": ["By Löwdin's projections, Cu1's d orbitals hold 9.78 electrons, and dxy + dx²−y² − (dxz + dyz)/2 − dz² is −0.01, with z along the axis of Vzz; Cu2's d orbitals hold 9.80 electrons, and dxy + dx²−y² − (dxz + dyz)/2 − dz² is 0.00, with z along the axis of Vzz; Cu3's d orbitals hold 9.79 electrons, and dxy + dx²−y² − (dxz + dyz)/2 − dz² is +0.01, with z along the axis of Vzz. These counts move charge from anions to cations, so they compare only between sites with like neighbours, and to about 0.03 electron. A positive imbalance makes Vzz more positive, but uneven p orbitals, which aren't counted, often outweigh it.", "At Pd, a coarser mesh of k-points may change the gradient by up to a quarter, or by 0.04 × 10²¹ V/m² where it is small."]}, "run_times": {"this_property": ["Our DFT code, r²SCAN single point with electric field gradients, 2 runs (6 atoms): 22 s (2,304 k-points) and 37 s (5,184 k-points) on 16 vCPUs (AMD EPYC).", "Our DFT code, r²SCAN single point (6 atoms, 1,296 k-points): 53 s on 4 vCPUs (AMD EPYC).", "Together these used 19 vCPU-minutes."]}}